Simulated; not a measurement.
{"formula": "Ni5RuPt4", "space_group": "P4/mmm", "property": "electric field gradients and quadrupole couplings", "method": {"name": "r²SCAN", "program": "our DFT code", "known_error": "These runs use our DFT code's usual PAW data, as the ground state did."}, "notes": ["The gradients are for atoms at rest. Vzz is the tensor's principal value of largest size. A coupling is the size of eQVzz/h, for the isotope's tabulated quadrupole moment Q (Stone, IAEA, INDC(NDS)-0833, 2021). A site's number counts its element's sites in the structure's order.", "Spin–orbit coupling is left out, which can move the gradients at and beside Pt. In our tests it moved some heavy elements' by next to nothing, and Bi's in Bi₂Se₃ by over half.", "The gradients are those of the magnetic state, whose order, uneven filling of the orbitals or slight distortion can give a site a gradient or an asymmetry that the structure's symmetry forbids. Where it makes a site's atoms differ, the largest is given. An NQR line leaves out the hyperfine field of that order, which would split it.", "The remaining notes are on the crystal's structure and ground state.", "r²SCAN can give a metal moments that are too large, or that the real one lacks, and can choose the wrong order."], "caution": "Some of these results are doubtful; see the notes after them.", "structure": {"cell": {"a": 2.684, "c": 17.858}, "sites": [["Ni", "1a", 0, 0, 0], ["Ni", "2g", 0, 0, 0.2022], ["Ni", "2g", 0, 0, 0.4055], ["Ru", "1d", 0.5, 0.5, 0.5], ["Pt", "2h", 0.5, 0.5, 0.1014], ["Pt", "2h", 0.5, 0.5, 0.3033]], "relaxed_in": "r²SCAN", "starting_structure": "a calculated one from the Alexandria database"}, "values": {"sites": {"Ni1": {"Vzz_1e21_V_per_m2": 2.96, "asymmetry": 0.0, "isotope": "61Ni", "quadrupole_coupling_size_MHz": 11.6, "highest_NQR_line_MHz": 5.79}, "Ni2": {"Vzz_1e21_V_per_m2": 3.81, "asymmetry": 0.0, "isotope": "61Ni", "quadrupole_coupling_size_MHz": 14.9, "highest_NQR_line_MHz": 7.46}, "Ni3": {"Vzz_1e21_V_per_m2": 0.62, "asymmetry": 0.0, "isotope": "61Ni", "quadrupole_coupling_size_MHz": 2.43, "highest_NQR_line_MHz": 1.22}, "Ru": {"Vzz_1e21_V_per_m2": 0.39, "asymmetry": 0.0, "isotope": "101Ru", "quadrupole_coupling_size_MHz": 4.3, "highest_NQR_line_MHz": 1.29}, "Pt1": {"Vzz_1e21_V_per_m2": 6.23, "asymmetry": 0.0, "Vzz_axis": "along c"}, "Pt2": {"Vzz_1e21_V_per_m2": 7.43, "asymmetry": 0.0, "Vzz_axis": "along c"}}}, "ground_state": {"method": "r²SCAN", "program": "our DFT code", "energy_above_hull_meV_per_atom": 50, "magnetic_order": "ferromagnetic", "kind_of_order_is_decided_in_this_method": false}, "notes_on_the_results": {"notes": ["By Löwdin's projections in our DFT code, Pt1's d orbitals hold 9.01 electrons, and dxy + dx²−y² − (dxz + dyz)/2 − dz² is −0.09, with z along the axis of Vzz; Pt2's d orbitals hold 9.02 electrons, and dxy + dx²−y² − (dxz + dyz)/2 − dz² is −0.09, with z along the axis of Vzz. These counts move charge from anions to cations, so they compare only between sites with like neighbours, and to about 0.03 electron. A positive imbalance makes Vzz more positive, but uneven p orbitals, which aren't counted, often outweigh it.", "The gradient at Pt1 and Pt2 is what is left of large parts that cancel.", "The gradient at Ni1, Ni2 and Ni3 is less sure than the known error says. In our repeats of gradients over 0.3 × 10²¹ V/m² that passed our other checks, our DFT code's and VASP's sizes differed by over a quarter at 17 of 48 sites of Ni, against 4% of the sites of most other elements.", "At Ni1, Ni2, Ni3 and Ru, a coarser mesh of k-points may change the gradient by up to a quarter, or by 0.04 × 10²¹ V/m² where it is small.", "We haven't compared a gradient at Pt1 and Pt2 with measurement, so the known error doesn't cover it.", "The remaining notes are on the crystal's structure and ground state.", "The magnetic order is undecided, since the lowest states are too close to rank with confidence."]}, "run_times": {"this_property": ["Our DFT code, r²SCAN single point with electric field gradients (10 atoms, 3,072 k-points, spin-polarised): 74 s on 16 vCPUs (Intel Xeon).", "Our DFT code, r²SCAN single point with electric field gradients on a coarser k-mesh as a check (10 atoms, 1,444 k-points, spin-polarised): 3.0 min on 4 vCPUs (Intel Xeon).", "Our DFT code, r²SCAN single point (10 atoms, 676 k-points, spin-polarised): 1.9 min on 4 vCPUs (AMD EPYC).", "Together these used 39 vCPU-minutes."]}}